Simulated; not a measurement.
{"series": "Gases splitting across Si–CH₃ in organosilicate glass (SiCOH) with two methyl groups to three Si", "what_changes": "the gas", "about": "These values are gathered from the members' own records, and the series may have further members that aren't given here. A pair of members is compared in the methods that have both. The methods disagree on it if two put it in opposite orders, each by more than any stated margin, and it's otherwise too close to tell if one is within that margin. Signs are counted likewise. A percentage is null where the mean size is within the margin. Agreement between methods doesn't show that they're right.", "quantities": [{"quantity": "the lowest top over the free gas, in eV", "methods_and_checks": ["Plane-wave PAW DFT in VASP 6.6.1, at Γ, in periodic amorphous cells with no surface, which a learned potential quenched or annealed and DFT relaxed. The learned potential PET-MAD searched the bonds, and r²SCAN+rVV10 repeated a few. The other methods are single points at its structures. A molecule H–Y splits across a bond M–X, to give M–Y and X–H. It reacts, with no second one to help it, and energies have no zero-point term. A top is a path's highest saddle, and its barrier counts from the lowest minimum found before it, inside the film. A lowest value is among the few bonds that DFT repeated, and a typical one is a mean over about three near the potential's median. Energies over the free gas include the strain of making room in a cell of fixed volume, which a surface would spare, and which can outweigh the bonds' own energies in a dense film or for a large molecule. At a metal, Y usually ends among several cations, of which M is only one and needn't be the nearest, so a film's different bonds can give much the same products. In a silicate X may have no second Si, so that the reaction there cuts no bridge between two Si. These reactions missed our thin check against measurements: the lowest energies of reaction were about 1.1 eV (530%) too low, the measured ones lay between our lowest and typical ones, and one of three orders was wrong. In small molecules all four functionals put such tops about 0.2 eV (15%) under CCSD(T)'s, so their agreement doesn't bound the error. A typical value is also unsure by about 0.2 eV (11 to 27%), from the choice of bonds. In films with a metal, a harder search moved values by up to 0.4 eV (about half their size), and a large molecule's typical ones by far more."], "members": [{"member": "H₂", "r²SCAN+rVV10": 2.8, "r²SCAN": 2.91, "rev-vdW-DF2": 2.8, "PBE0-D3(BJ)": 2.83}, {"member": "NH₃", "r²SCAN+rVV10": 1.76, "r²SCAN": 1.98, "rev-vdW-DF2": 1.7, "PBE0-D3(BJ)": 1.85}, {"member": "H₂O", "r²SCAN+rVV10": 1.52, "r²SCAN": 1.73, "rev-vdW-DF2": 1.59, "PBE0-D3(BJ)": 1.69}, {"member": "CH₃OH", "r²SCAN+rVV10": 1.39, "r²SCAN": 1.7, "rev-vdW-DF2": 1.41, "PBE0-D3(BJ)": 1.5}, {"member": "HF", "r²SCAN+rVV10": 1.24, "r²SCAN": 1.4, "rev-vdW-DF2": 1.29, "PBE0-D3(BJ)": 1.45}, {"member": "H₂S", "r²SCAN+rVV10": 1.97, "r²SCAN": 2.27, "rev-vdW-DF2": 1.97, "PBE0-D3(BJ)": 2.04}, {"member": "HCl", "r²SCAN+rVV10": 1.27, "r²SCAN": 1.49, "rev-vdW-DF2": 1.28, "PBE0-D3(BJ)": 1.35}, {"member": "HBr", "r²SCAN+rVV10": 1.18, "r²SCAN": 1.47, "rev-vdW-DF2": 1.21, "PBE0-D3(BJ)": 1.23}], "agreement": {"margin": 0.1, "all methods": {"on_each_member's_sign": {"agree": 8, "disagree": 0}, "on_each_pair's_order": {"agree": 23, "disagree": 0, "too_close_to_tell": 5}}, "r²SCAN against r²SCAN+rVV10": {"on_each_member's_sign": {"agree": 8, "disagree": 0}, "on_each_pair's_order": {"agree": 24, "disagree": 0, "too_close_to_tell": 4}, "mean_difference": 0.228, "mean_absolute_difference_as_percent_of_the_mean_size": 13.9, "mean_absolute_difference_in_changes_between_members_as_percent_of_their_mean_size": 14.1}, "rev-vdW-DF2 against r²SCAN+rVV10": {"on_each_member's_sign": {"agree": 8, "disagree": 0}, "on_each_pair's_order": {"agree": 25, "disagree": 0, "too_close_to_tell": 3}, "mean_difference": 0.015, "mean_absolute_difference_as_percent_of_the_mean_size": 1.8, "mean_absolute_difference_in_changes_between_members_as_percent_of_their_mean_size": 7.6}, "PBE0-D3(BJ) against r²SCAN+rVV10": {"on_each_member's_sign": {"agree": 8, "disagree": 0}, "on_each_pair's_order": {"agree": 24, "disagree": 0, "too_close_to_tell": 4}, "mean_difference": 0.101, "mean_absolute_difference_as_percent_of_the_mean_size": 6.2, "mean_absolute_difference_in_changes_between_members_as_percent_of_their_mean_size": 12.0}}}, {"quantity": "the barrier at the bond with the lowest top, in eV", "methods_and_checks": ["Plane-wave PAW DFT in VASP 6.6.1, at Γ, in periodic amorphous cells with no surface, which a learned potential quenched or annealed and DFT relaxed. The learned potential PET-MAD searched the bonds, and r²SCAN+rVV10 repeated a few. The other methods are single points at its structures. A molecule H–Y splits across a bond M–X, to give M–Y and X–H. It reacts, with no second one to help it, and energies have no zero-point term. A top is a path's highest saddle, and its barrier counts from the lowest minimum found before it, inside the film. A lowest value is among the few bonds that DFT repeated, and a typical one is a mean over about three near the potential's median. Energies over the free gas include the strain of making room in a cell of fixed volume, which a surface would spare, and which can outweigh the bonds' own energies in a dense film or for a large molecule. At a metal, Y usually ends among several cations, of which M is only one and needn't be the nearest, so a film's different bonds can give much the same products. In a silicate X may have no second Si, so that the reaction there cuts no bridge between two Si. These reactions missed our thin check against measurements: the lowest energies of reaction were about 1.1 eV (530%) too low, the measured ones lay between our lowest and typical ones, and one of three orders was wrong. In small molecules all four functionals put such tops about 0.2 eV (15%) under CCSD(T)'s, so their agreement doesn't bound the error. A typical value is also unsure by about 0.2 eV (11 to 27%), from the choice of bonds. In films with a metal, a harder search moved values by up to 0.4 eV (about half their size), and a large molecule's typical ones by far more."], "members": [{"member": "H₂", "r²SCAN+rVV10": 2.84, "r²SCAN": 2.87, "rev-vdW-DF2": 2.81, "PBE0-D3(BJ)": 2.88}, {"member": "NH₃", "r²SCAN+rVV10": 1.47, "r²SCAN": 1.47, "rev-vdW-DF2": 1.36, "PBE0-D3(BJ)": 1.54}, {"member": "H₂O", "r²SCAN+rVV10": 1.97, "r²SCAN": 1.99, "rev-vdW-DF2": 1.93, "PBE0-D3(BJ)": 2.03}, {"member": "CH₃OH", "r²SCAN+rVV10": 2.0, "r²SCAN": 2.0, "rev-vdW-DF2": 1.97, "PBE0-D3(BJ)": 2.07}, {"member": "HF", "r²SCAN+rVV10": 1.71, "r²SCAN": 1.73, "rev-vdW-DF2": 1.67, "PBE0-D3(BJ)": 1.81}, {"member": "H₂S", "r²SCAN+rVV10": 2.17, "r²SCAN": 2.18, "rev-vdW-DF2": 2.08, "PBE0-D3(BJ)": 2.24}, {"member": "HCl", "r²SCAN+rVV10": 1.64, "r²SCAN": 1.65, "rev-vdW-DF2": 1.64, "PBE0-D3(BJ)": 1.7}, {"member": "HBr", "r²SCAN+rVV10": 1.53, "r²SCAN": 1.56, "rev-vdW-DF2": 1.51, "PBE0-D3(BJ)": 1.59}], "agreement": {"margin": 0.1, "all methods": {"on_each_member's_sign": {"agree": 8, "disagree": 0}, "on_each_pair's_order": {"agree": 24, "disagree": 0, "too_close_to_tell": 4}}, "r²SCAN against r²SCAN+rVV10": {"on_each_member's_sign": {"agree": 8, "disagree": 0}, "on_each_pair's_order": {"agree": 24, "disagree": 0, "too_close_to_tell": 4}, "mean_difference": 0.015, "mean_absolute_difference_as_percent_of_the_mean_size": 0.8, "mean_absolute_difference_in_changes_between_members_as_percent_of_their_mean_size": 2.8}, "rev-vdW-DF2 against r²SCAN+rVV10": {"on_each_member's_sign": {"agree": 8, "disagree": 0}, "on_each_pair's_order": {"agree": 25, "disagree": 0, "too_close_to_tell": 3}, "mean_difference": -0.045, "mean_absolute_difference_as_percent_of_the_mean_size": 2.3, "mean_absolute_difference_in_changes_between_members_as_percent_of_their_mean_size": 8.2}, "PBE0-D3(BJ) against r²SCAN+rVV10": {"on_each_member's_sign": {"agree": 8, "disagree": 0}, "on_each_pair's_order": {"agree": 25, "disagree": 0, "too_close_to_tell": 3}, "mean_difference": 0.0663, "mean_absolute_difference_as_percent_of_the_mean_size": 3.5, "mean_absolute_difference_in_changes_between_members_as_percent_of_their_mean_size": 3.6}}}, {"quantity": "the lowest energy of reaction, in eV", "methods_and_checks": ["Plane-wave PAW DFT in VASP 6.6.1, at Γ, in periodic amorphous cells with no surface, which a learned potential quenched or annealed and DFT relaxed. The learned potential PET-MAD searched the bonds, and r²SCAN+rVV10 repeated a few. The other methods are single points at its structures. A molecule H–Y splits across a bond M–X, to give M–Y and X–H. It reacts, with no second one to help it, and energies have no zero-point term. A top is a path's highest saddle, and its barrier counts from the lowest minimum found before it, inside the film. A lowest value is among the few bonds that DFT repeated, and a typical one is a mean over about three near the potential's median. Energies over the free gas include the strain of making room in a cell of fixed volume, which a surface would spare, and which can outweigh the bonds' own energies in a dense film or for a large molecule. At a metal, Y usually ends among several cations, of which M is only one and needn't be the nearest, so a film's different bonds can give much the same products. In a silicate X may have no second Si, so that the reaction there cuts no bridge between two Si. These reactions missed our thin check against measurements: the lowest energies of reaction were about 1.1 eV (530%) too low, the measured ones lay between our lowest and typical ones, and one of three orders was wrong. In small molecules all four functionals put such tops about 0.2 eV (15%) under CCSD(T)'s, so their agreement doesn't bound the error. A typical value is also unsure by about 0.2 eV (11 to 27%), from the choice of bonds. In films with a metal, a harder search moved values by up to 0.4 eV (about half their size), and a large molecule's typical ones by far more."], "members": [{"member": "H₂", "r²SCAN+rVV10": -0.15, "r²SCAN": -0.32, "rev-vdW-DF2": -0.18, "PBE0-D3(BJ)": -0.2}, {"member": "NH₃", "r²SCAN+rVV10": -0.81, "r²SCAN": -0.85, "rev-vdW-DF2": -0.76, "PBE0-D3(BJ)": -0.75}, {"member": "H₂O", "r²SCAN+rVV10": -1.35, "r²SCAN": -1.44, "rev-vdW-DF2": -1.24, "PBE0-D3(BJ)": -1.23}, {"member": "CH₃OH", "r²SCAN+rVV10": -1.42, "r²SCAN": -1.34, "rev-vdW-DF2": -1.35, "PBE0-D3(BJ)": -1.31}, {"member": "HF", "r²SCAN+rVV10": -1.73, "r²SCAN": -1.86, "rev-vdW-DF2": -1.59, "PBE0-D3(BJ)": -1.57}, {"member": "H₂S", "r²SCAN+rVV10": -0.73, "r²SCAN": -0.69, "rev-vdW-DF2": -0.69, "PBE0-D3(BJ)": -0.74}, {"member": "HCl", "r²SCAN+rVV10": -1.14, "r²SCAN": -1.15, "rev-vdW-DF2": -1.06, "PBE0-D3(BJ)": -1.09}, {"member": "HBr", "r²SCAN+rVV10": -1.1, "r²SCAN": -1.07, "rev-vdW-DF2": -1.04, "PBE0-D3(BJ)": -1.09}], "agreement": {"margin": 0.1, "all methods": {"on_each_member's_sign": {"agree": 8, "disagree": 0}, "on_each_pair's_order": {"agree": 25, "disagree": 0, "too_close_to_tell": 3}}, "r²SCAN against r²SCAN+rVV10": {"on_each_member's_sign": {"agree": 8, "disagree": 0}, "on_each_pair's_order": {"agree": 25, "disagree": 0, "too_close_to_tell": 3}, "mean_difference": -0.0363, "mean_absolute_difference_as_percent_of_the_mean_size": 7.0, "mean_absolute_difference_in_changes_between_members_as_percent_of_their_mean_size": 18.5}, "rev-vdW-DF2 against r²SCAN+rVV10": {"on_each_member's_sign": {"agree": 8, "disagree": 0}, "on_each_pair's_order": {"agree": 25, "disagree": 0, "too_close_to_tell": 3}, "mean_difference": 0.065, "mean_absolute_difference_as_percent_of_the_mean_size": 6.9, "mean_absolute_difference_in_changes_between_members_as_percent_of_their_mean_size": 10.1}, "PBE0-D3(BJ) against r²SCAN+rVV10": {"on_each_member's_sign": {"agree": 8, "disagree": 0}, "on_each_pair's_order": {"agree": 25, "disagree": 0, "too_close_to_tell": 3}, "mean_difference": 0.0562, "mean_absolute_difference_as_percent_of_the_mean_size": 6.8, "mean_absolute_difference_in_changes_between_members_as_percent_of_their_mean_size": 15.0}}}, {"quantity": "a typical top over the free gas, in eV", "methods_and_checks": ["Plane-wave PAW DFT in VASP 6.6.1, at Γ, in periodic amorphous cells with no surface, which a learned potential quenched or annealed and DFT relaxed. The learned potential PET-MAD searched the bonds, and r²SCAN+rVV10 repeated a few. The other methods are single points at its structures. A molecule H–Y splits across a bond M–X, to give M–Y and X–H. It reacts, with no second one to help it, and energies have no zero-point term. A top is a path's highest saddle, and its barrier counts from the lowest minimum found before it, inside the film. A lowest value is among the few bonds that DFT repeated, and a typical one is a mean over about three near the potential's median. Energies over the free gas include the strain of making room in a cell of fixed volume, which a surface would spare, and which can outweigh the bonds' own energies in a dense film or for a large molecule. At a metal, Y usually ends among several cations, of which M is only one and needn't be the nearest, so a film's different bonds can give much the same products. In a silicate X may have no second Si, so that the reaction there cuts no bridge between two Si. These reactions missed our thin check against measurements: the lowest energies of reaction were about 1.1 eV (530%) too low, the measured ones lay between our lowest and typical ones, and one of three orders was wrong. In small molecules all four functionals put such tops about 0.2 eV (15%) under CCSD(T)'s, so their agreement doesn't bound the error. A typical value is also unsure by about 0.2 eV (11 to 27%), from the choice of bonds. In films with a metal, a harder search moved values by up to 0.4 eV (about half their size), and a large molecule's typical ones by far more."], "members": [{"member": "H₂", "note": "It's over 3 bonds.", "r²SCAN+rVV10": 2.97, "r²SCAN": 3.06, "rev-vdW-DF2": 2.95, "PBE0-D3(BJ)": 2.99}, {"member": "NH₃", "note": "It's over 3 bonds.", "r²SCAN+rVV10": 2.24, "r²SCAN": 2.46, "rev-vdW-DF2": 2.24, "PBE0-D3(BJ)": 2.33}, {"member": "H₂O", "note": "It's over 3 bonds.", "r²SCAN+rVV10": 1.72, "r²SCAN": 1.91, "rev-vdW-DF2": 1.75, "PBE0-D3(BJ)": 1.88}, {"member": "CH₃OH", "note": "It's over 3 bonds.", "r²SCAN+rVV10": 1.74, "r²SCAN": 2.08, "rev-vdW-DF2": 1.76, "PBE0-D3(BJ)": 1.89}, {"member": "HF", "note": "It's over 3 bonds.", "r²SCAN+rVV10": 1.38, "r²SCAN": 1.52, "rev-vdW-DF2": 1.43, "PBE0-D3(BJ)": 1.59}, {"member": "H₂S", "note": "It's over 3 bonds.", "r²SCAN+rVV10": 2.23, "r²SCAN": 2.53, "rev-vdW-DF2": 2.25, "PBE0-D3(BJ)": 2.29}, {"member": "HCl", "note": "It's over 3 bonds.", "r²SCAN+rVV10": 1.62, "r²SCAN": 1.88, "rev-vdW-DF2": 1.68, "PBE0-D3(BJ)": 1.73}, {"member": "HBr", "note": "It's over 3 bonds. A doubt at one of them: The path's stretches weren't all joined by saddles' own descents, so it may have a further hump.", "r²SCAN+rVV10": 1.44, "r²SCAN": 1.74, "rev-vdW-DF2": 1.5, "PBE0-D3(BJ)": 1.51}], "agreement": {"margin": 0.1, "all methods": {"on_each_member's_sign": {"agree": 8, "disagree": 0}, "on_each_pair's_order": {"agree": 23, "disagree": 0, "too_close_to_tell": 5}}, "r²SCAN against r²SCAN+rVV10": {"on_each_member's_sign": {"agree": 8, "disagree": 0}, "on_each_pair's_order": {"agree": 24, "disagree": 0, "too_close_to_tell": 4}, "mean_difference": 0.23, "mean_absolute_difference_as_percent_of_the_mean_size": 12.0, "mean_absolute_difference_in_changes_between_members_as_percent_of_their_mean_size": 17.2}, "rev-vdW-DF2 against r²SCAN+rVV10": {"on_each_member's_sign": {"agree": 8, "disagree": 0}, "on_each_pair's_order": {"agree": 23, "disagree": 0, "too_close_to_tell": 5}, "mean_difference": 0.0275, "mean_absolute_difference_as_percent_of_the_mean_size": 1.7, "mean_absolute_difference_in_changes_between_members_as_percent_of_their_mean_size": 5.7}, "PBE0-D3(BJ) against r²SCAN+rVV10": {"on_each_member's_sign": {"agree": 8, "disagree": 0}, "on_each_pair's_order": {"agree": 24, "disagree": 0, "too_close_to_tell": 4}, "mean_difference": 0.109, "mean_absolute_difference_as_percent_of_the_mean_size": 5.7, "mean_absolute_difference_in_changes_between_members_as_percent_of_their_mean_size": 12.3}}}, {"quantity": "a typical barrier, in eV", "methods_and_checks": ["Plane-wave PAW DFT in VASP 6.6.1, at Γ, in periodic amorphous cells with no surface, which a learned potential quenched or annealed and DFT relaxed. The learned potential PET-MAD searched the bonds, and r²SCAN+rVV10 repeated a few. The other methods are single points at its structures. A molecule H–Y splits across a bond M–X, to give M–Y and X–H. It reacts, with no second one to help it, and energies have no zero-point term. A top is a path's highest saddle, and its barrier counts from the lowest minimum found before it, inside the film. A lowest value is among the few bonds that DFT repeated, and a typical one is a mean over about three near the potential's median. Energies over the free gas include the strain of making room in a cell of fixed volume, which a surface would spare, and which can outweigh the bonds' own energies in a dense film or for a large molecule. At a metal, Y usually ends among several cations, of which M is only one and needn't be the nearest, so a film's different bonds can give much the same products. In a silicate X may have no second Si, so that the reaction there cuts no bridge between two Si. These reactions missed our thin check against measurements: the lowest energies of reaction were about 1.1 eV (530%) too low, the measured ones lay between our lowest and typical ones, and one of three orders was wrong. In small molecules all four functionals put such tops about 0.2 eV (15%) under CCSD(T)'s, so their agreement doesn't bound the error. A typical value is also unsure by about 0.2 eV (11 to 27%), from the choice of bonds. In films with a metal, a harder search moved values by up to 0.4 eV (about half their size), and a large molecule's typical ones by far more."], "members": [{"member": "H₂", "note": "It's over 3 bonds.", "r²SCAN+rVV10": 3.05, "r²SCAN": 3.07, "rev-vdW-DF2": 3.05, "PBE0-D3(BJ)": 3.1}, {"member": "NH₃", "note": "It's over 3 bonds.", "r²SCAN+rVV10": 2.55, "r²SCAN": 2.56, "rev-vdW-DF2": 2.46, "PBE0-D3(BJ)": 2.58}, {"member": "H₂O", "note": "It's over 3 bonds.", "r²SCAN+rVV10": 2.18, "r²SCAN": 2.2, "rev-vdW-DF2": 2.14, "PBE0-D3(BJ)": 2.27}, {"member": "CH₃OH", "note": "It's over 3 bonds.", "r²SCAN+rVV10": 2.07, "r²SCAN": 2.1, "rev-vdW-DF2": 1.97, "PBE0-D3(BJ)": 2.15}, {"member": "HF", "note": "It's over 3 bonds.", "r²SCAN+rVV10": 1.85, "r²SCAN": 1.87, "rev-vdW-DF2": 1.83, "PBE0-D3(BJ)": 1.97}, {"member": "H₂S", "note": "It's over 3 bonds.", "r²SCAN+rVV10": 2.52, "r²SCAN": 2.54, "rev-vdW-DF2": 2.47, "PBE0-D3(BJ)": 2.58}, {"member": "HCl", "note": "It's over 3 bonds.", "r²SCAN+rVV10": 1.84, "r²SCAN": 1.87, "rev-vdW-DF2": 1.84, "PBE0-D3(BJ)": 1.91}, {"member": "HBr", "note": "It's over 3 bonds. A doubt at one of them: The path's stretches weren't all joined by saddles' own descents, so it may have a further hump.", "r²SCAN+rVV10": 1.84, "r²SCAN": 1.87, "rev-vdW-DF2": 1.86, "PBE0-D3(BJ)": 1.91}], "agreement": {"margin": 0.1, "all methods": {"on_each_member's_sign": {"agree": 8, "disagree": 0}, "on_each_pair's_order": {"agree": 23, "disagree": 0, "too_close_to_tell": 5}}, "r²SCAN against r²SCAN+rVV10": {"on_each_member's_sign": {"agree": 8, "disagree": 0}, "on_each_pair's_order": {"agree": 23, "disagree": 0, "too_close_to_tell": 5}, "mean_difference": 0.0225, "mean_absolute_difference_as_percent_of_the_mean_size": 1.0, "mean_absolute_difference_in_changes_between_members_as_percent_of_their_mean_size": 1.6}, "rev-vdW-DF2 against r²SCAN+rVV10": {"on_each_member's_sign": {"agree": 8, "disagree": 0}, "on_each_pair's_order": {"agree": 24, "disagree": 0, "too_close_to_tell": 4}, "mean_difference": -0.035, "mean_absolute_difference_as_percent_of_the_mean_size": 1.8, "mean_absolute_difference_in_changes_between_members_as_percent_of_their_mean_size": 10.3}, "PBE0-D3(BJ) against r²SCAN+rVV10": {"on_each_member's_sign": {"agree": 8, "disagree": 0}, "on_each_pair's_order": {"agree": 24, "disagree": 0, "too_close_to_tell": 4}, "mean_difference": 0.0713, "mean_absolute_difference_as_percent_of_the_mean_size": 3.2, "mean_absolute_difference_in_changes_between_members_as_percent_of_their_mean_size": 6.3}}}, {"quantity": "a typical energy of reaction, in eV", "methods_and_checks": ["Plane-wave PAW DFT in VASP 6.6.1, at Γ, in periodic amorphous cells with no surface, which a learned potential quenched or annealed and DFT relaxed. The learned potential PET-MAD searched the bonds, and r²SCAN+rVV10 repeated a few. The other methods are single points at its structures. A molecule H–Y splits across a bond M–X, to give M–Y and X–H. It reacts, with no second one to help it, and energies have no zero-point term. A top is a path's highest saddle, and its barrier counts from the lowest minimum found before it, inside the film. A lowest value is among the few bonds that DFT repeated, and a typical one is a mean over about three near the potential's median. Energies over the free gas include the strain of making room in a cell of fixed volume, which a surface would spare, and which can outweigh the bonds' own energies in a dense film or for a large molecule. At a metal, Y usually ends among several cations, of which M is only one and needn't be the nearest, so a film's different bonds can give much the same products. In a silicate X may have no second Si, so that the reaction there cuts no bridge between two Si. These reactions missed our thin check against measurements: the lowest energies of reaction were about 1.1 eV (530%) too low, the measured ones lay between our lowest and typical ones, and one of three orders was wrong. In small molecules all four functionals put such tops about 0.2 eV (15%) under CCSD(T)'s, so their agreement doesn't bound the error. A typical value is also unsure by about 0.2 eV (11 to 27%), from the choice of bonds. In films with a metal, a harder search moved values by up to 0.4 eV (about half their size), and a large molecule's typical ones by far more."], "members": [{"member": "H₂", "note": "It's over 3 bonds.", "r²SCAN+rVV10": -0.02, "r²SCAN": -0.17, "rev-vdW-DF2": -0.03, "PBE0-D3(BJ)": -0.06}, {"member": "NH₃", "note": "It's over 3 bonds.", "r²SCAN+rVV10": -0.74, "r²SCAN": -0.77, "rev-vdW-DF2": -0.67, "PBE0-D3(BJ)": -0.67}, {"member": "H₂O", "note": "It's over 3 bonds.", "r²SCAN+rVV10": -1.21, "r²SCAN": -1.28, "rev-vdW-DF2": -1.08, "PBE0-D3(BJ)": -1.08}, {"member": "CH₃OH", "note": "It's over 3 bonds.", "r²SCAN+rVV10": -1.27, "r²SCAN": -1.2, "rev-vdW-DF2": -1.19, "PBE0-D3(BJ)": -1.15}, {"member": "HF", "note": "It's over 3 bonds.", "r²SCAN+rVV10": -1.55, "r²SCAN": -1.67, "rev-vdW-DF2": -1.4, "PBE0-D3(BJ)": -1.4}, {"member": "H₂S", "note": "It's over 3 bonds.", "r²SCAN+rVV10": -0.67, "r²SCAN": -0.63, "rev-vdW-DF2": -0.62, "PBE0-D3(BJ)": -0.67}, {"member": "HCl", "note": "It's over 3 bonds.", "r²SCAN+rVV10": -1.07, "r²SCAN": -1.08, "rev-vdW-DF2": -1.0, "PBE0-D3(BJ)": -1.02}, {"member": "HBr", "note": "It's over 3 bonds.", "r²SCAN+rVV10": -0.98, "r²SCAN": -0.95, "rev-vdW-DF2": -0.9, "PBE0-D3(BJ)": -0.97}], "agreement": {"margin": 0.1, "all methods": {"on_each_member's_sign": {"agree": 7, "disagree": 0, "too_close_to_tell": 1}, "on_each_pair's_order": {"agree": 24, "disagree": 0, "too_close_to_tell": 4}}, "r²SCAN against r²SCAN+rVV10": {"on_each_member's_sign": {"agree": 7, "disagree": 0, "too_close_to_tell": 1}, "on_each_pair's_order": {"agree": 25, "disagree": 0, "too_close_to_tell": 3}, "mean_difference": -0.03, "mean_absolute_difference_as_percent_of_the_mean_size": 6.9, "mean_absolute_difference_in_changes_between_members_as_percent_of_their_mean_size": 17.5}, "rev-vdW-DF2 against r²SCAN+rVV10": {"on_each_member's_sign": {"agree": 7, "disagree": 0, "too_close_to_tell": 1}, "on_each_pair's_order": {"agree": 24, "disagree": 0, "too_close_to_tell": 4}, "mean_difference": 0.0775, "mean_absolute_difference_as_percent_of_the_mean_size": 8.5, "mean_absolute_difference_in_changes_between_members_as_percent_of_their_mean_size": 10.3}, "PBE0-D3(BJ) against r²SCAN+rVV10": {"on_each_member's_sign": {"agree": 7, "disagree": 0, "too_close_to_tell": 1}, "on_each_pair's_order": {"agree": 24, "disagree": 0, "too_close_to_tell": 4}, "mean_difference": 0.0613, "mean_absolute_difference_as_percent_of_the_mean_size": 7.6, "mean_absolute_difference_in_changes_between_members_as_percent_of_their_mean_size": 15.3}}}]}